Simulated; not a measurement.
{"formula": "K2PbBe2F8", "space_group": "R-3m", "property": "vacancy", "of": {"defect": "K vacancy", "charge": 0}, "method": {"name": "r²SCAN supercell, relaxed in a fixed cell", "program": "dft", "known_error": "In 25 pure metals the vacancy's energy was 0.3 eV from the measured one on average and up to 1.1 eV off, and five vacancies other than O's in compounds with a gap were 0.2 to 1.1 eV too low; no alloy or metallic compound was checked, and of magnetic compounds only two oxides, whose O vacancies were 0.3 and 0.9 eV too high."}, "notes": ["Only the neutral defect was calculated, though in a crystal with a gap a charged one may cost less.", "The values leave out spin–orbit coupling.", "The remaining notes are on the crystal's structure and ground state.", "Without spin–orbit coupling, the gap in r²SCAN of a halide of Tl or Pb is typically about 10% too narrow.", "With spin–orbit coupling a gap in r²SCAN is usually too narrow, so it needn't be nearer the real one than the gap without."], "values": {"formation_energy_with_its_atom_put_in_its_element_eV": null, "element_as": null, "change_of_net_moment_muB": null}, "structure": {"cell": {"a": 5.401, "c": 20.465}, "sites": [["K", "6c", 0, 0, 0.2025], ["Pb", "3a", 0, 0, 0], ["Be", "6c", 0, 0, 0.403], ["F", "6c", 0, 0, 0.3279], ["F", "18h", 0.1566, 0.8434, 0.5717]], "relaxed_in": "r²SCAN", "starting_structure": "a measured one from the Crystallography Open Database"}, "ground_state": {"method": "r²SCAN", "program": "dft", "energy_above_hull_meV_per_atom": 0, "magnetic_order": "none"}, "notes_on_the_results": {"notes": ["Its energy isn't settled. Of the 35 atoms over 5.1 Å away, it moves 1 by more than the 0.5 Å that is allowed. The largest such move is F's 0.52 Å, so the supercell may be too small for it, or the crystal unstable. In a supercell of 78 atoms that repeats every 10.7 Å, the calculation gave 6.10 eV for the vacancy, against bcc K (space group Im-3m). The vacancy is set against the supercell relaxed without it, which lies 0.14 eV under the undistorted crystal. The cell's net moment changed by 1.00 μB. A lone vacancy's energy in this crystal may be very different, so nothing here counts as a value. A learned potential (PET-OMat) gave DFT its first guess."]}, "run_times": {"this_property": ["The learned potential PET-OMat, relaxations of a supercell with a vacancy (77 atoms, 1 defect position): 1.9 min on 16 vCPUs (AMD EPYC).", "r²SCAN relaxation in a fixed cell, 5 runs (8 k-points): from 18 s (78 atoms, 6 steps) to 85 s (77 atoms, spin-polarised, 6 steps) on 16 vCPUs, summing to 4.1 min.", "r²SCAN single point, 9 runs: from 21 s (78 atoms, 18 k-points) to 3.0 min (77 atoms, 8 k-points, spin-polarised) on 16 vCPUs, summing to 12 min.", "r²SCAN single point, 2 runs (13 atoms): 12 s (48 k-points) and 15 s (108 k-points) on 4 vCPUs (Intel Xeon).", "Together these used 4.8 vCPU-hours.", "Its runs, timed or not, include those on the perfect crystal, but not any shared ones behind its element's energy."]}}